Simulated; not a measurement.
{"formula": "Mg8Au2In3", "space_group": "Cmmm", "property": "Bader charges", "method": {"name": "r²SCAN, with Bader's analysis of the density", "program": "our DFT code", "known_error": "In our tests on over 100 crystals, our DFT code's and VASP's mean charges of an element differed by 0.01 e in the median, and by about 0.3 e at most, in perchlorates, where our DFT code's match a calculation with all the electrons."}, "notes": ["Sites are numbered by element in the order of the structure's list, and are given only where an element's atoms differ by 0.05 e or more.", "A Bader charge is not an oxidation state: in a salt it's usually smaller, and in an alloy it also counts how the atoms share the space.", "Our own script averages the atoms' charges, and gives any maximum of the density on a bond between two like atoms of a non-metal or metalloid to those atoms.", "Electrons between the atoms, as in an electride, count as an atom's unless the density has a maximum there.", "The values leave out spin–orbit coupling."], "structure": {"cell": {"a": 9.168, "b": 14.512, "c": 4.498}, "sites": [["Mg", "4i", 0, 0.1302, 0], ["Mg", "4i", 0, 0.3461, 0], ["Mg", "8q", 0.2514, 0.1449, 0.5], ["Au", "4j", 0, 0.2416, 0.5], ["In", "2c", 0.5, 0, 0.5], ["In", "4g", 0.2572, 0, 0]], "relaxed_in": "r²SCAN", "starting_structure": "a calculated one from the Alexandria database"}, "values": {"mean_charges_e": {"Mg": 1.46, "Au": -3.4, "In": -1.62}, "charges_of_unlike_sites_e": {"In1": -0.95, "In2": -1.95}, "mean_basin_volumes_Å3": {"Mg": 8.3, "Au": 52.3, "In": 42.6}}, "ground_state": {"method": "r²SCAN", "program": "our DFT code", "energy_above_hull_meV_per_atom": 41, "magnetic_order": "none"}, "run_times": {"this_property": ["Our DFT code, r²SCAN single point with Bader charges (13 atoms, 288 k-points): 15 s on 16 vCPUs (AMD EPYC)."]}}